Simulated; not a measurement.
{"formula": "RhPt4B3", "space_group": "Cc", "property": "Bader charges", "method": {"name": "r²SCAN, with Bader's analysis of the density", "program": "our DFT code", "known_error": "In our tests on over 100 crystals, our DFT code's and VASP's mean charges of an element differed by 0.01 e in the median, and by about 0.3 e at most, in perchlorates, where our DFT code's match a calculation with all the electrons."}, "notes": ["Sites are numbered by element in the order of the structure's list, and are given only where an element's atoms differ by 0.05 e or more.", "A Bader charge is not an oxidation state: in a salt it's usually smaller, and in an alloy it also counts how the atoms share the space.", "Our own script averages the atoms' charges, and gives any maximum of the density on a bond between two like atoms of a non-metal or metalloid to those atoms.", "Electrons between the atoms, as in an electride, count as an atom's unless the density has a maximum there.", "The values leave out spin–orbit coupling."], "structure": {"cell": {"a": 9.156, "b": 5.714, "c": 7.769, "beta": 101.35}, "sites": [["Rh", "4a", 0, 0.1684, 0], ["Pt", "4a", 0.0892, 0.3322, 0.6893], ["Pt", "4a", 0.1894, 0.1777, 0.3889], ["Pt", "4a", 0.2925, 0.335, 0.0904], ["Pt", "4a", 0.3848, 0.1628, 0.7853], ["B", "4a", 0.0722, 0.4964, 0.9398], ["B", "4a", 0.1891, 0.0006, 0.1382], ["B", "4a", 0.3223, 0.495, 0.3415]], "relaxed_in": "r²SCAN", "starting_structure": "a calculated one from the Alexandria database"}, "values": {"mean_charges_e": {"Rh": -0.07, "Pt": -0.27, "B": 0.38}, "charges_of_unlike_sites_e": {"Pt1": -0.24, "Pt2": -0.24, "Pt3": -0.26, "Pt4": -0.34}, "mean_basin_volumes_Å3": {"Rh": 14.9, "Pt": 16.7, "B": 6.0}}, "ground_state": {"method": "r²SCAN", "program": "our DFT code", "energy_above_hull_meV_per_atom": 66, "magnetic_order": "none"}, "run_times": {"this_property": ["Our DFT code, r²SCAN single point with Bader charges (16 atoms, 486 k-points): 66 s on 16 vCPUs (Intel Xeon)."]}}